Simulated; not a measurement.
{"formula": "ZrTi2Ga", "space_group": "P4/mmm", "property": "orbital make-up of the electronic states", "method": {"name": "r²SCAN, with Löwdin's projections of the states", "program": "our DFT code", "known_error": "In our tests on 61 crystals, our DFT code and VASP agreed within 0.05 eV on a centre and 1 point on a share nine times in ten, but another choice of orbitals often changes a share by 10 to 60% of itself, and typically moves a centre by 0.1 eV, or by 0.3 for an early metal's d and 0.7 for a metal's p."}, "notes": ["Our DFT code projects the states on free atoms' orbitals, made orthogonal by Löwdin's method, and our own script averages over energy, so counts and shares are approximate.", "A shell's centre is the mean energy of the middle 80% of its filled states, over all its element's atoms, and its marks are the means around their 10% and 90% points. Its count includes its share of the bonds, so a formally empty shell has one too.", "Energies are from the Fermi level, and states are counted down to −17 eV. A shell may have gaps between its marks, so its centre is a mean and needn't be a level. Weight in a distant band can pull a mark far out, and the centre too.", "Densities of states are of both spins, and are converged to about 5%, except beside narrow peaks and in dips. Those at the Fermi level are averaged over about 0.1 eV, so beside a steep edge they take in its tail.", "The rest of the states lies in shells that aren't named, such as most elements' outer s, or in no orbital, as between the atoms. Most metals' empty p shells aren't projected on, so their neighbours' counts and shares take in part of that weight.", "The remaining notes are on the crystal's structure and ground state.", "r²SCAN can give a metal moments that are too large, or that the real one lacks, and can choose the wrong order."], "structure": {"cell": {"a": 4.128, "c": 4.205}, "sites": [["Zr", "1a", 0, 0, 0], ["Ti", "2e", 0, 0.5, 0.5], ["Ga", "1c", 0.5, 0.5, 0]], "relaxed_in": "r²SCAN", "starting_structure": "a calculated one from the Alexandria database"}, "values": {"filled_shells": {"Zr 4d": {"electrons_per_atom": 3.3, "centre_eV": -1.81, "lower_mark_eV": -4.3, "upper_mark_eV": -0.5}, "Ti 3d": {"electrons_per_atom": 2.8, "centre_eV": -1.5, "lower_mark_eV": -3.3, "upper_mark_eV": -0.5}, "Ga 4s": {"electrons_per_atom": 1.2, "centre_eV": -7.05, "lower_mark_eV": -7.9, "upper_mark_eV": -5.0}, "Ga 4p": {"electrons_per_atom": 2.6, "centre_eV": -2.61, "lower_mark_eV": -4.3, "upper_mark_eV": -1.2}}, "states_at_the_fermi_level_per_eV_per_atom": 0.57, "mean_states_per_eV_per_atom_in_ranges_from_the_fermi_level": {"−1.5 to 0 eV": 0.84, "−0.3 to 0 eV": 0.4, "0 to 0.3 eV": 1.19, "0 to 1.5 eV": 1.0}, "shares_at_the_fermi_level_percent": {"Ti 3d": 56, "Zr 4d": 29, "Ga 4p": 8, "the rest": 8}, "states_at_the_fermi_level_per_eV_per_atom_of_its_element": {"Zr 4d": 0.65, "Ti 3d": 0.64, "Ga 4s": 0.008, "Ga 4p": 0.18}}, "ground_state": {"method": "r²SCAN", "program": "our DFT code", "energy_above_hull_meV_per_atom": 75, "magnetic_order": "antiferromagnetic"}, "notes_on_the_results": {"notes": ["Within 1.5 eV of the Fermi level the density of states, per eV and atom and averaged over about 0.1 eV, is highest (1.69) at +0.55 eV. It stays above half of that from +0.03 to +0.93 eV. Within 1.5 eV of the Fermi level it is lowest (0.34) at +1.15 eV."]}, "run_times": {"this_property": ["Our DFT code, r²SCAN single point with density of states (8 atoms, 405 k-points, 2,048-point k-mesh for the density of states, spin-polarised): 22 s on 16 vCPUs (AMD EPYC)."]}}